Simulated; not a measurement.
{"material": "amorphous SiO₂/largely crystalline HfO₂ with an oxide layer of 75% Zr and 25% P", "family": "dipole layers between amorphous silica and largely crystalline hafnia", "design": {"dopant": "P", "codopant": "Zr", "share": 75}, "added_cations_1e14_per_cm2": {"P": 1.81, "Zr": 5.44}, "method": "Learned potentials made this structure. NEP89 quenched the two films, and PET-MAD relaxed them, and then, with every mass set to 25 u, melted the middle of the stack at 5000 K, held it at 3200 K for 4.5 ps, cooled it to 1400 K in 9 ps and then to 100 K, and relaxed it. r²SCAN at 500 eV (PAW, Γ point, dipole correction) then relaxed it for up to 12 steps, towards 0.12 eV/Å. Atoms tagged 0 stayed where the potentials put them, and those tagged 2 moved as one body. The undoped stacks' and crystalline oxides' values were calculated beforehand in the DFT code, with the same PAW files. A threshold shift is the vacuum step of a blank, which is the same stack with a layer of HfO₂, less this stack's. In trials with P alone, no chain of bonds joined the silica to the hafnia in 3 of 16 cells. The shift of such a cell is that of two separate faces with the oxide between them, and not of a bonded gate stack.", "check_against_measurements": "This method missed its check: for six elements, differences between mean shifts were 0.32 V off, where 0.25 was allowed and predicting no change gives 0.44. That supports a large change's direction, and not its size. The other quantities are unchecked. No measured shift was compared for P. No measured shift was compared for Zr.", "limits": "There is no silicon channel, gate metal or fixed charge, and the layer was put at the interface by hand. The potentials have no explicit long-range electrostatics. PET-MAD's energies favour large dipoles more than r²SCAN's do, so it probably exaggerates differences between layers. The slab's free faces can set its gap. The melt's height is fixed by an assumed volume for each oxide, which the added thickness mostly repeats.", "note": "This is one small glass. Its step scatters from glass to glass by 0.6 to 1.2 V, depending on the layer, so only the mean of many is a prediction. A state's shares are as the DFT code divides it among the atoms, and another division would give other shares.", "zero_of_the_shifts": "The blank only adds HfO₂ to HfO₂, which should shift nothing, yet its vacuum step lies 0.26 ± 0.05 V from that of the stack with no layer, for an unknown cause. So the zero of these shifts is unsure by about that much, and those from the blank were mostly more negative than the measured ones. This layer's mean shift is negative from the blank and positive from the stack with no layer, so the calculation doesn't show which way it moves a threshold.", "threshold_shift_of_all_cells_V": {"mean": -0.114, "standard_error": 0.075, "cells": 125, "mean_from_the_stack_with_no_layer": 0.138}, "r2SCAN": {"vacuum_step_hafnia_less_silica_eV": -1.344, "slab_gap_eV": 4.081, "highest_filled_state_shares": {"O": 0.95, "Si": 0.0, "Hf": 0.05, "Zr": 0.0, "P": 0.0}, "lowest_empty_state_shares": {"O": 0.29, "Si": 0.01, "Hf": 0.05, "Zr": 0.64, "P": 0.01}, "threshold_shift_V": -0.206, "largest_force_left_eV_per_angstrom": 0.05, "dopants": {"P": {"effective_coordination_number": 3.91, "oxygen_bond_angstrom": 1.55, "share_of_its_oxygens_on_Si": 0.0, "share_of_its_oxygens_on_Hf": 0.25}, "Zr": {"effective_coordination_number": 5.15, "oxygen_bond_angstrom": 2.091, "share_of_its_oxygens_on_Si": 0.16, "share_of_its_oxygens_on_Hf": 0.48}}, "Si_O_Si_bridges": 46, "oxygens_on_one_Si": 4, "O_O_bonds": 0}, "structure_from_the_learned_potentials": {"cell_angstrom": [10.5, 10.5, 30.0], "elements": "O O Si O O O O O O O Si O O O Si Si O O Si Si O O Si Si O O Si O Si Si O Si Si Si Si Si O Si Si O Si O Si O O O O O Si O O O O O O Si O O O O O O O Si O O Si O O O O O Hf O O Hf O O O O O Hf Hf Hf O Hf O O O O Hf O O O Hf O O Hf Hf O O O O O O O Hf O O O Hf Hf Hf O O O O O O O O Hf O O O Hf Hf Hf O Hf O Hf O O Hf O O O O Hf Hf Hf O O O Zr O Zr O Zr O Zr O O O O O O O O O O P O Zr O O Zr P", "tags": "0101110100101101000010010111110001110000000001010000111101111101111110002112122122111122222122111122112112122111211221212211211212222112112212211111111111111111111111111", "positions_angstrom": [[8.918, 8.432, 8.66], [3.448, 0.203, 12.628], [9.775, 1.052, 7.426], [8.008, 10.203, 10.426], [9.582, 8.228, 11.376], [5.645, 0.61, 11.314], [4.837, 8.443, 8.258], [8.425, 7.909, 16.934], [6.283, 1.078, 8.874], [0.777, 1.049, 6.839], [6.53, 7.841, 12.19], [5.702, 6.305, 5.83], [0.421, 0.374, 11.392], [4.768, 6.566, 10.231], [7.134, 6.383, 6.702], [10.458, 0.568, 12.955], [3.78, 4.45, 5.575], [2.109, 9.531, 5.714], [1.842, 8.138, 6.556], [5.511, 2.351, 8.228], [7.732, 8.196, 13.232], [2.535, 3.349, 7.528], [4.111, 5.93, 6.225], [7.819, 3.832, 10.596], [6.579, 3.515, 8.005], [9.837, 9.721, 13.56], [0.416, 1.532, 10.247], [4.317, 4.521, 11.964], [9.365, 8.268, 13.017], [8.486, 8.662, 10.213], [4.159, 5.885, 7.849], [8.142, 3.76, 7.728], [2.794, 3.078, 9.098], [2.744, 1.473, 13.354], [2.759, 4.194, 11.718], [9.72, 3.227, 12.497], [8.94, 2.442, 7.127], [2.239, 0.499, 6.412], [9.228, 8.556, 7.069], [8.087, 7.658, 6.3], [5.133, 6.892, 8.692], [8.111, 5.044, 6.702], [3.501, 2.99, 6.264], [4.367, 2.756, 9.297], [4.866, 2.257, 6.754], [0.002, 2.881, 11.081], [2.849, 6.98, 5.906], [6.455, 4.642, 10.509], [3.508, 9.333, 8.587], [3.264, 0.193, 7.693], [6.653, 6.576, 8.244], [2.259, 8.384, 8.124], [7.155, 7.838, 10.669], [1.896, 5.285, 12.497], [2.577, 2.686, 12.291], [4.453, 10.048, 11.562], [0.204, 7.961, 6.612], [2.446, 4.273, 10.121], [7.583, 2.247, 10.763], [6.049, 6.342, 12.52], [5.212, 8.782, 12.242], [1.256, 1.007, 13.808], [8.663, 4.085, 9.238], [6.902, 0.868, 10.351], [3.644, 9.697, 10.173], [8.552, 4.233, 11.978], [5.378, 5.506, 11.314], [1.846, 1.826, 9.552], [9.317, 1.736, 13.061], [9.102, 10.183, 6.817], [2.8, 1.732, 5.481], [9.939, 0.973, 9.046], [10.322, 8.127, 24.092], [10.32, 2.485, 18.887], [8.593, 2.767, 20.638], [6.821, 2.879, 24.094], [10.282, 5.687, 16.109], [1.574, 4.172, 24.466], [3.321, 1.404, 22.705], [5.127, 7.984, 20.842], [10.32, 9.378, 22.508], [3.322, 2.878, 24.092], [4.942, 1.24, 19.112], [10.351, 9.091, 20.408], [1.571, 0.002, 20.878], [8.521, 6.543, 18.862], [8.572, 1.733, 24.519], [3.321, 6.655, 22.707], [6.823, 6.654, 22.706], [8.57, 9.422, 24.466], [8.572, 5.542, 22.994], [8.442, 10.498, 20.762], [10.322, 6.656, 22.703], [1.57, 1.731, 24.517], [1.571, 1.286, 19.12], [4.925, 1.565, 17.064], [1.529, 2.717, 20.622], [10.298, 4.018, 20.283], [3.322, 8.128, 24.094], [5.071, 1.732, 24.518], [1.465, 2.02, 17.114], [1.583, 8.847, 15.948], [10.321, 1.405, 22.706], [1.482, 5.316, 20.868], [8.603, 8.013, 20.344], [5.072, 6.982, 24.518], [5.013, 6.503, 19.456], [6.821, 9.377, 22.51], [10.321, 4.129, 22.512], [3.497, 7.739, 18.991], [6.787, 9.1, 20.371], [8.739, 1.294, 19.152], [6.823, 8.127, 24.093], [5.256, 5.22, 20.934], [8.706, 1.452, 17.121], [5.067, 4.173, 24.467], [8.568, 4.174, 24.468], [3.311, 2.52, 18.79], [6.822, 1.405, 22.706], [3.247, 10.499, 18.927], [8.574, 6.981, 24.519], [5.071, 0.292, 22.993], [10.398, 7.326, 18.553], [1.08, 4.619, 18.534], [3.321, 4.128, 22.508], [3.25, 3.798, 20.436], [6.845, 3.765, 20.358], [1.57, 0.292, 22.991], [5.066, 2.732, 20.572], [5.071, 5.542, 22.994], [5.071, 9.422, 24.467], [8.57, 0.293, 22.993], [6.821, 4.127, 22.51], [2.051, 6.846, 17.063], [3.314, 9.166, 20.434], [1.57, 9.422, 24.464], [10.386, 10.41, 18.914], [8.473, 5.365, 20.717], [3.322, 9.376, 22.509], [10.322, 2.878, 24.094], [1.828, 6.505, 19.086], [1.571, 5.542, 22.994], [1.57, 6.982, 24.518], [6.437, 10.026, 18.491], [6.294, 6.222, 16.446], [0.156, 3.776, 17.071], [1.539, 7.999, 20.505], [6.407, 8.541, 16.826], [6.728, 10.129, 15.788], [6.87, 1.518, 16.54], [4.162, 8.268, 16.328], [10.362, 7.616, 16.347], [1.805, 4.162, 15.735], [2.652, 6.939, 14.715], [6.301, 4.892, 18.521], [3.474, 5.246, 19.093], [9.119, 4.684, 18.402], [6.848, 2.142, 18.834], [3.53, 1.972, 14.669], [10.398, 3.981, 13.728], [6.65, 7.527, 18.803], [6.908, 3.686, 16.299], [6.026, 4.795, 16.9], [5.123, 0.006, 20.807], [1.097, 5.488, 14.273], [10.171, 7.247, 14.029], [4.565, 4.404, 16.707], [3.228, 2.788, 16.444], [2.743, 7.788, 15.987]]}, "structure_after_r2SCAN": {"cell_angstrom": [10.5, 10.5, 30.0], "elements": "O O Si O O O O O O O Si O O O Si Si O O Si Si O O Si Si O O Si O Si Si O Si Si Si Si Si O Si Si O Si O Si O O O O O Si O O O O O O Si O O O O O O O Si O O Si O O O O O Hf O O Hf O O O O O Hf Hf Hf O Hf O O O O Hf O O O Hf O O Hf Hf O O O O O O O Hf O O O Hf Hf Hf O O O O O O O O Hf O O O Hf Hf Hf O Hf O Hf O O Hf O O O O Hf Hf Hf O O O Zr O Zr O Zr O Zr O O O O O O O O O O P O Zr O O Zr P", "tags": "0101110100101101000010010111110001110000000001010000111101111101111110002112122122111122222122111122112112122111211221212211211212222112112212211111111111111111111111111", "positions_angstrom": [[8.918, 8.432, 8.66], [3.392, 0.253, 12.58], [9.775, 1.052, 7.426], [7.987, 10.254, 10.411], [9.567, 8.332, 11.312], [5.618, 0.636, 11.319], [4.837, 8.443, 8.258], [8.425, 8.223, 16.612], [6.283, 1.078, 8.874], [0.777, 1.049, 6.839], [6.498, 7.89, 12.157], [5.702, 6.305, 5.83], [0.365, 0.445, 11.408], [4.762, 6.59, 10.231], [7.134, 6.383, 6.702], [10.42, 0.686, 12.964], [3.78, 4.45, 5.575], [2.109, 9.531, 5.714], [1.842, 8.138, 6.556], [5.511, 2.351, 8.228], [7.707, 8.286, 13.179], [2.535, 3.349, 7.528], [4.111, 5.93, 6.225], [7.801, 3.862, 10.593], [6.579, 3.515, 8.005], [9.748, 9.851, 13.556], [0.389, 1.579, 10.244], [4.263, 4.594, 11.979], [9.323, 8.418, 12.923], [8.448, 8.719, 10.175], [4.159, 5.885, 7.849], [8.142, 3.76, 7.728], [2.794, 3.078, 9.098], [2.713, 1.563, 13.25], [2.725, 4.259, 11.628], [9.728, 3.34, 12.491], [8.94, 2.442, 7.127], [2.239, 0.499, 6.412], [9.228, 8.556, 7.069], [8.087, 7.658, 6.3], [5.133, 6.892, 8.692], [8.111, 5.044, 6.702], [3.501, 2.99, 6.264], [4.367, 2.756, 9.297], [4.866, 2.257, 6.754], [-0.026, 2.943, 11.062], [2.849, 6.98, 5.906], [6.421, 4.65, 10.514], [3.508, 9.333, 8.587], [3.264, 0.193, 7.693], [6.653, 6.576, 8.244], [2.259, 8.384, 8.124], [7.119, 7.896, 10.638], [1.799, 5.367, 12.293], [2.515, 2.741, 12.152], [4.421, 10.078, 11.552], [0.204, 7.961, 6.612], [2.466, 4.337, 10.03], [7.553, 2.282, 10.79], [6.059, 6.381, 12.502], [5.173, 8.812, 12.244], [1.241, 1.118, 13.774], [8.663, 4.085, 9.238], [6.874, 0.906, 10.362], [3.632, 9.706, 10.166], [8.54, 4.31, 11.958], [5.361, 5.535, 11.318], [1.831, 1.849, 9.563], [9.3, 1.868, 13.086], [9.102, 10.183, 6.817], [2.8, 1.732, 5.481], [9.939, 0.973, 9.046], [10.26, 8.381, 23.703], [10.241, 2.723, 18.491], [8.546, 3.014, 20.27], [6.76, 3.134, 23.706], [10.263, 5.962, 15.868], [1.513, 4.427, 24.077], [3.26, 1.658, 22.316], [5.068, 8.24, 20.45], [10.258, 9.633, 22.12], [3.26, 3.132, 23.704], [4.915, 1.503, 18.757], [10.296, 9.326, 20.024], [1.505, 0.25, 20.487], [8.457, 6.794, 18.494], [8.51, 1.988, 24.13], [3.26, 6.909, 22.318], [6.761, 6.908, 22.317], [8.508, 9.677, 24.078], [8.51, 5.796, 22.605], [8.389, 10.741, 20.385], [10.261, 6.911, 22.314], [1.509, 1.986, 24.128], [1.5, 1.532, 18.73], [4.929, 1.851, 16.733], [1.466, 2.958, 20.23], [10.228, 4.263, 19.893], [3.26, 8.382, 23.705], [5.01, 1.986, 24.129], [1.421, 2.288, 16.746], [1.599, 9.139, 15.57], [10.259, 1.66, 22.317], [1.44, 5.565, 20.492], [8.538, 8.257, 19.97], [5.01, 7.236, 24.13], [4.961, 6.766, 19.061], [6.759, 9.632, 22.121], [10.259, 4.383, 22.123], [3.428, 7.99, 18.622], [6.733, 9.351, 19.989], [8.664, 1.533, 18.778], [6.761, 8.381, 23.704], [5.211, 5.494, 20.54], [8.62, 1.625, 16.747], [5.006, 4.427, 24.078], [8.506, 4.428, 24.08], [3.265, 2.776, 18.418], [6.76, 1.659, 22.318], [3.201, 10.767, 18.554], [8.512, 7.236, 24.13], [5.01, 0.546, 22.605], [10.352, 7.578, 18.237], [1.044, 4.85, 18.197], [3.26, 4.382, 22.12], [3.174, 4.059, 20.049], [6.796, 4.017, 19.981], [1.509, 0.547, 22.602], [5.003, 3.002, 20.199], [5.01, 5.797, 22.605], [5.009, 9.676, 24.078], [8.508, 0.547, 22.605], [6.76, 4.381, 22.122], [1.994, 7.137, 16.695], [3.254, 9.424, 20.047], [1.508, 9.677, 24.076], [10.332, 10.645, 18.53], [8.413, 5.622, 20.343], [3.26, 9.631, 22.12], [10.26, 3.132, 23.706], [1.774, 6.748, 18.731], [1.509, 5.797, 22.605], [1.509, 7.236, 24.13], [6.411, 10.308, 18.132], [6.364, 6.501, 16.058], [0.101, 4.029, 16.709], [1.488, 8.248, 20.15], [6.406, 8.813, 16.447], [6.647, 10.398, 15.392], [6.825, 1.801, 16.106], [4.152, 8.501, 15.998], [10.367, 7.916, 16.06], [1.86, 4.485, 15.507], [2.666, 7.205, 14.36], [6.312, 5.182, 18.134], [3.429, 5.497, 18.707], [9.091, 4.933, 18.069], [6.808, 2.433, 18.484], [3.55, 2.163, 14.474], [10.404, 4.105, 13.721], [6.597, 7.802, 18.42], [6.934, 3.964, 15.92], [6.058, 5.082, 16.51], [5.072, 0.261, 20.431], [1.113, 5.734, 14.075], [10.203, 7.41, 13.844], [4.594, 4.709, 16.328], [3.224, 3.082, 16.193], [2.734, 8.063, 15.628]]}, "run_times": ["melt and quench of 2 cells with the learned potential PET-MAD, 64 runs (169 atoms): 2,249 to 5,240 s each on 4 vCPUs (AMD EPYC, Intel Xeon).", "r²SCAN relaxation, 126 runs (169 atoms): 118 to 813 s each on 16 vCPUs (AMD EPYC, Intel Xeon).", "HSE06 single point, 3 runs (169 atoms): 500 to 731 s each on 16 vCPUs (AMD EPYC)."]}